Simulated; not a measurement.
{"formula": "Lu2Ni2Al", "space_group": "Immm", "property": "orbital make-up of the electronic states", "method": {"name": "r²SCAN, with Löwdin's projections of the states", "program": "our DFT code", "known_error": "In our tests on 61 crystals, our DFT code and VASP agreed within 0.05 eV on a centre and 1 point on a share nine times in ten, but another choice of orbitals often changes a share by 10 to 60% of itself, and typically moves a centre by 0.1 eV, or by 0.3 for an early metal's d and 0.7 for a metal's p."}, "notes": ["Our DFT code projects the states on free atoms' orbitals, made orthogonal by Löwdin's method, and our own script averages over energy, so counts and shares are approximate.", "A shell's centre is the mean energy of the middle 80% of its filled states, over all its element's atoms, and its marks are the means around their 10% and 90% points. Its count includes its share of the bonds, so a formally empty shell has one too.", "Energies are from the Fermi level, and states are counted down to −12 eV, or −17 for Lu 5d and Al 3p. A shell may have gaps between its marks, so its centre is a mean and needn't be a level. Weight in a distant band can pull a mark far out, and the centre too.", "Densities of states are of both spins, and are converged to about 5%, except beside narrow peaks and in dips. Those at the Fermi level are averaged over about 0.1 eV, so beside a steep edge they take in its tail.", "The rest of the states lies in shells that aren't named, such as most elements' outer s, or in no orbital, as between the atoms. Most metals' empty p shells aren't projected on, so their neighbours' counts and shares take in part of that weight.", "The d shell of Lu is wide enough to take in part of the neighbours' states, so its weight in the filled states and at the Fermi level can be too high.", "r²SCAN puts Lu's filled 4f levels too high, so their centre is too shallow.", "These states are calculated without spin–orbit coupling, which would split Lu 4f."], "values": {"filled_shells": {"Lu 5d": {"electrons_per_atom": 2.2, "centre_eV": -2.49, "lower_mark_eV": -5.3, "upper_mark_eV": -0.4}, "Lu 4f": {"electrons_per_atom": 14.0, "centre_eV": -4.78, "lower_mark_eV": -4.8, "upper_mark_eV": -4.7}, "Ni 3d": {"electrons_per_atom": 8.9, "centre_eV": -2.13, "lower_mark_eV": -3.1, "upper_mark_eV": -1.2}, "Al 3p": {"electrons_per_atom": 2.5, "centre_eV": -2.8, "lower_mark_eV": -5.2, "upper_mark_eV": -0.4}}, "states_at_the_fermi_level_per_eV_per_atom": 0.52, "mean_states_per_eV_per_atom_in_ranges_from_the_fermi_level": {"−1.5 to 0 eV": 0.76, "−0.3 to 0 eV": 0.63, "0 to 0.3 eV": 0.61, "0 to 1.5 eV": 0.74}, "shares_at_the_fermi_level_percent": {"Lu 5d": 37, "Ni 3d": 32, "Al 3p": 21, "the rest": 10}, "states_at_the_fermi_level_per_eV_per_atom_of_its_element": {"Lu 5d": 0.48, "Lu 4f": 0.003, "Ni 3d": 0.41, "Al 3p": 0.56}}, "structure": {"cell": {"a": 4.108, "b": 5.274, "c": 8.068}, "sites": [["Lu", "4i", 0, 0, 0.2978], ["Ni", "4g", 0, 0.2673, 0], ["Al", "2b", 0, 0.5, 0.5]], "relaxed_in": "r²SCAN", "starting_structure": "a calculated one from the Materials Project"}, "ground_state": {"method": "r²SCAN", "program": "our DFT code", "energy_above_hull_meV_per_atom": 0, "magnetic_order": "none"}, "notes_on_the_results": {"notes": ["Within 1.5 eV of the Fermi level the density of states, per eV and atom and averaged over about 0.1 eV, is highest (1.55) at −1.40 eV. Within 1.5 eV of the Fermi level it is lowest (0.51) at −0.70 eV."]}, "run_times": {"this_property": ["Our DFT code, r²SCAN single point with density of states (5 atoms, 11×11×11 k-mesh, 20×20×20 k-mesh for the density of states): 29 s on 16 vCPUs (AMD EPYC)."]}}